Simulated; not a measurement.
{"film": "amorphous InGaZnO₄", "defect": "one added H", "series": "Added H atoms in amorphous InGaZnO₄, from site to site", "method": "Plane-wave PAW DFT in our DFT code, at the one k-point (¼, ¼, ¼) and at the film's own fixed lattice. r²SCAN found the structures, with the middle of a smooth cutoff at 330 eV in the searches and then at 540 eV. HSE06, DD-PBE0 and HISS are single points at those structures, at 510 eV. DD-PBE0 has 1/ε∞ = 0.276 of exact exchange, by the film's calculated ε∞, and HISS is a double range-separated hybrid. An even number of electrons was relaxed without spin, and then tested for a lower magnetic state in r²SCAN, but in the hybrids only at saddles with a narrow gap. \"HSE06, relaxed\" is no single point, but has each structure converged again in HSE06. At each charge DFT relaxed starting structures about the site, and for a full shell that stayed there a learned potential proposed more. The lowest form at the site was taken, which needn't be the lowest in the cell. Where hops were searched, it then settled, step by step, into any lower minimum that it reaches with its electrons kept, either over less than 0.2 eV or, if that minimum is no hop away, by a way no higher than its lowest hop. Values are for the settled form unless they say otherwise. H was searched throughout one sphere, of radius 3.5 Å about an O, so its forms lie at different places. At +1 it's a hydroxyl. At −1 it was searched as H⁻ on metal, and separately as a hydroxyl beside two electrons that metals trap within 4.2 Å of the H, and a level takes the lower of those in each method unless it says otherwise. That second search mostly began by drawing two metals together as the O between them made way. It had no learned potential, hops or settling, so how fast its form arises is unknown, and charge 0 wasn't started from it. A hop moves an O or H by over 1.5 Å to another site, or changes what an H is bonded to. It keeps any trapped electrons at every minimum and saddle on its way, and in r²SCAN has a barrier back of at least 0.15 eV. Its barrier is r²SCAN's highest saddle over the start, with no zero-point energy or correction for images. Where it has several, those within 0.1 eV of that one were tested too, and some lower ones, as where its prefactor is large. Its rate adds the waiting time over any of them that lengthens the wait by a quarter or more in some method. An untested one may still be the slowest. A rate is along that one way, and counts no time in any minimum but the start. A hop's end may fall further. A single hop may be undone, so these aren't the activation energies of diffusion. Climbing-image nudged elastic bands (NEBs) ran towards the likeliest neighbouring minima. A saddle was sought at each hump, and any that converged was relaxed down both sides, until saddles, or NEBs with no hump, joined the two ends, or a few rounds had run. The lowest hops found are given, with each sort of end in turn. Rates are from harmonic transition-state theory with quantum modes and no thermal expansion, times Skodje and Truhlar's tunnelling factor for a parabolic barrier. A prefactor is one saddle's rate divided by exp(−barrier/kT), so it includes the zero-point energy, which the barrier leaves out. Every method's rate has r²SCAN's prefactor, in which any other mode within 15 cm⁻¹ of zero counts as 15. The modes are the whole cell's, at the lower cutoff. Structures and charges are r²SCAN's. In, Ga and Zn count as bonded to O within 2.65, 2.35 and 2.5 Å, and to H within 2.45, 2.2 and 2.25. A bond to O is broken or made if it passes that by 0.15 Å on both sides. Coordinates are in Å from the O, the vacant site, the H or the middle of two H.", "film's_making": "The film is modelled by 8 cubic, periodic and stoichiometric cells of 168 atoms, with no surface and no hydrogen of their own. A learned potential cooled each from a melt, at 10 K/ps from 1,900 to 700 K, at no pressure. r²SCAN relaxed the cells to zero pressure, though a cube keeps a shear stress of about 1 GPa, and aged them: it put a vacancy (neutral, and +2) or a proton at each O, or a hydride beside each metal atom, relaxed, undid that and relaxed again, and kept any form that was over 0.04 eV lower with no O–O or metal–metal bond. A wider search can still find lower ones. A sputtered or ALD film isn't made so, and its structure may differ.", "known_errors": "At 34 sites r²SCAN's search was repeated with twice the effort and another seed. Of their 50 lowest barriers, 37 stayed within 0.05 eV. The rest moved by a median of 24%, and three several-fold, mostly as the defect began in another form. At the full cutoff and with opposite finite differences, 12 hops' r²SCAN prefactors moved by 0.08 of a decade (root mean square; 20%), but the harmonic approximation itself wasn't tested. Converged again in cells eight times as large, in r²SCAN at the lower cutoff, 61 barriers moved by 0.10 eV (root mean square; 12% of their mean), and most where the defect rearranges the film widely. Nine more had saddles whose filled level lay over r²SCAN's conduction edge or within 0.3 eV of it, and at least four of those ionised. Even with their electrons kept at the defect, the nine fell by 25% on average (17% in HSE06 at those structures), and two by over 75%. At the same structures, 31 r²SCAN barriers differed in VASP by 0.05 eV (root mean square; 6%). Against the RPA at the same structures, 36 barriers of defects with H were on average 12% lower in r²SCAN, and 7 to 8% in HSE06 and DD-PBE0, while HISS's scattered by 12%. For 24 of bare vacancies, the root mean square difference was 5% in HSE06 and DD-PBE0, 10% in r²SCAN and 14% in HISS. ", "lab_check": "We found no measurement of single hops in a film, or of H⁻'s, so only H⁺'s long-range diffusion was tested. For H⁺ in crystalline In₂O₃, HSE06's diffusivity at 450 °C was 6 times the measured one, within our bar of 30 times, but its activation energy was 44% (0.21 eV) too high, which misses our bar of 25%. In amorphous InGaZnO₄, HSE06's diffusivity (a geometric mean of eight cells) was off from four measured ones by a factor of 12 (from the logarithms' root mean square), within the bar of 30, being about 12 times too low at 100 °C and 19 times too high at 400. Its activation energy was 54% (0.44 eV) over the slope through those four, which misses the bar of 25%, and the other methods' were 46 to 68% over. The search was widened after the first comparison, in which HSE06 had a factor of 14 and 61%. The four are from one study, by way of a later paper's figure, of films rich in H whose ratio we took to be 1:1:1, and don't lie on one line: deuterium's slope up to 200 °C is 0.89 eV, and H's from 300 °C is 1.29. In crystalline ZnO, where we set no bar as measured slopes disagree, HSE06's diffusivity at 300 °C was about 85 times two measured ones, which traps may lower. Models of films' anneals and transistors' drift that were built on like calculations have missed their tests against measurements.", "cell": {"atoms": "In24 Ga24 Zn24 O96", "side_Å": 12.85, "film's_density_g/cm³": 5.84}, "site": "cell 7, site 117, an O that was chosen at random, apart from its cell's others", "charges": [{"charge": "+1", "start": {"hydrogen_is": "a hydroxyl", "hydrogen": [{"nearest_O_Å": 1.007, "next_O_Å": 1.57, "between_those_O_Å": 2.57, "nearest_O's_metals": "Zn at 1.99 Å (4 O), Zn at 2.04 Å (6 O), In at 2.15 Å (6 O)", "Bader_charge_e": 0.62}]}, "search": "14 relaxations at neighbouring places, 30 NEBs and 39 saddles", "hops": [{"hop": "the proton moves to another O", "saddles_on_the_way": 2, "H_moves_Å": [2.61], "film's_change": {"furthest_move": "O by 1.10 Å", "move_over_0.5_Å": "1 O and 2 Zn", "bonds_broken": "1 In–O and 2 Zn–O", "bonds_made": "2 Zn–O"}, "saddle": {"its_unstable_mode_moves_most": "Zn", "hydrogen": [{"nearest_O_Å": 1.051, "next_O_Å": 1.44, "between_those_O_Å": 2.42, "nearest_O's_metals": "Zn at 1.91 Å (4 O), In at 2.10 Å (6 O), Zn at 2.28 Å (5 O)", "Bader_charge_e": 0.63}], "atoms_within_3.5_Å_of_the_moving_H_xyz": "H 0.00 0.00 0.00; O -0.37 -0.12 -0.98; O 0.22 -0.44 1.35; Zn -1.60 -1.33 -0.16; In 1.41 -0.33 -2.06; O 2.14 -1.62 -0.54; Zn 2.05 -1.17 1.47; O 2.37 1.34 -1.06; Ga -0.14 0.38 2.90; Zn -1.66 1.07 -2.43; Zn -0.18 2.90 1.18; O -1.92 2.64 0.18; O 0.28 1.58 -2.85; O -2.94 -0.12 -1.53; O 1.83 2.55 1.41; O -3.07 -1.16 1.07; Ga 1.35 2.68 -1.80", "imaginary_wavenumber_cm⁻¹": 69}, "end": {"hydrogen_is": "a hydroxyl", "hydrogen": [{"nearest_O_Å": 1.003, "next_O_Å": 1.61, "between_those_O_Å": 2.59, "nearest_O's_metals": "Ga at 1.83 Å (4 O), Zn at 2.01 Å (4 O)", "Bader_charge_e": 0.64}]}, "end_over_the_start_eV": {"r²SCAN": 0.57, "HSE06": 0.53, "DD-PBE0": 0.52, "HISS": 0.46, "HSE06, relaxed": 0.54}, "barrier_eV": {"r²SCAN": 0.73, "HSE06": 0.71, "DD-PBE0": 0.71, "HISS": 0.72, "HSE06, relaxed": 0.72}, "barrier's_range_across_methods": {"eV": 0.02, "percent_of_their_mean": 3}, "zero-point_change_eV": -0.04, "rates": {"100 °C": {"prefactor_THz": 15.0, "log10_of_the_rate_per_second": {"r²SCAN": 3.3, "HSE06": 3.6, "DD-PBE0": 3.5, "HISS": 3.4, "HSE06, relaxed": 3.4}, "range_in_decades": 0.3, "H's_rate_over_D's": 1.3}, "250 °C": {"prefactor_THz": 12.0, "log10_of_the_rate_per_second": {"r²SCAN": 6.0, "HSE06": 6.2, "DD-PBE0": 6.2, "HISS": 6.1, "HSE06, relaxed": 6.1}, "range_in_decades": 0.2, "H's_rate_over_D's": 1.2}, "400 °C": {"prefactor_THz": 10.0, "log10_of_the_rate_per_second": {"r²SCAN": 7.5, "HSE06": 7.7, "DD-PBE0": 7.7, "HISS": 7.6, "HSE06, relaxed": 7.6}, "range_in_decades": 0.2, "H's_rate_over_D's": 1.2}}}, {"hop": "the proton moves to another O", "saddles_on_the_way": 1, "H_moves_Å": [2.29], "film's_change": {"furthest_move": "Zn by 0.60 Å", "move_over_0.5_Å": "1 Zn", "bonds_broken": "1 In–O and 1 Zn–O"}, "saddle": {"its_unstable_mode_moves_most": "H", "hydrogen": [{"nearest_O_Å": 1.113, "next_O_Å": 1.31, "between_those_O_Å": 2.37, "nearest_O's_metals": "Zn at 2.02 Å (4 O), Zn at 2.03 Å (5 O), In at 2.09 Å (5 O)", "Bader_charge_e": 0.61}], "atoms_within_3.5_Å_of_the_moving_H_xyz": "H 0.00 0.00 0.00; O -0.06 0.00 1.11; O 0.31 -0.48 -1.18; Zn -0.36 -1.91 0.45; In 1.83 0.87 1.11; Ga -1.23 -0.08 -2.08; O 0.43 2.63 0.16; Zn -1.58 2.33 0.25; O -2.35 -1.23 -1.16; Zn 2.09 -0.61 -1.99; O -1.54 1.78 -1.79; Zn -1.03 -0.07 2.88; O -2.61 1.15 1.33; O 3.06 0.76 -0.57; O 1.45 -2.83 0.90; Zn -3.38 -0.23 0.16; O -1.37 -2.08 2.35", "imaginary_wavenumber_cm⁻¹": 435}, "end": {"hydrogen_is": "a hydroxyl", "hydrogen": [{"nearest_O_Å": 0.998, "next_O_Å": 1.56, "between_those_O_Å": 2.54, "nearest_O's_metals": "Ga at 1.85 Å (4 O), Zn at 1.98 Å (5 O)", "Bader_charge_e": 0.61}]}, "end_over_the_start_eV": {"r²SCAN": 0.55, "HSE06": 0.5, "DD-PBE0": 0.5, "HISS": 0.51, "HSE06, relaxed": 0.49}, "barrier_eV": {"r²SCAN": 0.79, "HSE06": 0.75, "DD-PBE0": 0.77, "HISS": 0.82, "HSE06, relaxed": 0.74}, "barrier's_range_across_methods": {"eV": 0.08, "percent_of_their_mean": 11}, "zero-point_change_eV": -0.11, "rates": {"100 °C": {"prefactor_THz": 940.0, "log10_of_the_rate_per_second": {"r²SCAN": 4.3, "HSE06": 4.8, "DD-PBE0": 4.6, "HISS": 3.8, "HSE06, relaxed": 4.9}, "range_in_decades": 1.1, "H's_rate_over_D's": 2.5}, "250 °C": {"prefactor_THz": 450.0, "log10_of_the_rate_per_second": {"r²SCAN": 7.0, "HSE06": 7.4, "DD-PBE0": 7.3, "HISS": 6.7, "HSE06, relaxed": 7.5}, "range_in_decades": 0.8, "H's_rate_over_D's": 1.9}, "400 °C": {"prefactor_THz": 300.0, "log10_of_the_rate_per_second": {"r²SCAN": 8.6, "HSE06": 8.8, "DD-PBE0": 8.8, "HISS": 8.3, "HSE06, relaxed": 8.9}, "range_in_decades": 0.6, "H's_rate_over_D's": 1.7}}}, {"hop": "the proton moves to another O", "saddles_on_the_way": 3, "at_the_highest": "H turns on its O", "H_moves_Å": [2.94], "film's_change": {"furthest_move": "O by 0.44 Å", "bonds_made": "1 Zn–O"}, "saddle": {"its_unstable_mode_moves_most": "H", "hydrogen": [{"nearest_O_Å": 0.99, "next_O_Å": 1.78, "between_those_O_Å": 2.65, "nearest_O's_metals": "Zn at 2.02 Å (4 O), In at 2.11 Å (6 O), Zn at 2.29 Å (6 O)", "Bader_charge_e": 0.59}], "atoms_within_3.5_Å_of_the_moving_H_xyz": "H 0.00 0.00 0.00; O -0.52 -0.17 -0.82; O -0.10 0.13 1.77; Zn -1.59 -0.75 0.79; O 2.02 -0.80 -0.10; In 1.27 0.44 -1.76; Zn 1.88 -0.37 1.91; Zn -0.74 -2.08 -2.06; O 2.11 2.09 -0.65; Ga 1.69 -2.57 0.03; O -1.82 -2.53 -0.11; O 0.03 2.28 -2.37; O -3.15 0.84 -1.17; Ga -0.39 1.12 3.28", "imaginary_wavenumber_cm⁻¹": 221}, "end": {"hydrogen_is": "a hydroxyl", "hydrogen": [{"nearest_O_Å": 0.999, "next_O_Å": 1.63, "between_those_O_Å": 2.59, "nearest_O's_metals": "Ga at 1.83 Å (4 O), Zn at 2.06 Å (5 O)", "Bader_charge_e": 0.61}]}, "end_over_the_start_eV": {"r²SCAN": 0.53, "HSE06": 0.49, "DD-PBE0": 0.48, "HISS": 0.48, "HSE06, relaxed": 0.49}, "barrier_eV": {"r²SCAN": 0.9, "HSE06": 0.87, "DD-PBE0": 0.87, "HISS": 0.88, "HSE06, relaxed": 0.89}, "barrier's_range_across_methods": {"eV": 0.02, "percent_of_their_mean": 3}, "zero-point_change_eV": -0.02, "rates": {"100 °C": {"prefactor_THz": 15.0, "log10_of_the_rate_per_second": {"r²SCAN": 1.1, "HSE06": 1.4, "DD-PBE0": 1.4, "HISS": 1.3, "HSE06, relaxed": 1.2}, "range_in_decades": 0.3, "H's_rate_over_D's": 1.0}, "250 °C": {"prefactor_THz": 17.0, "log10_of_the_rate_per_second": {"r²SCAN": 4.6, "HSE06": 4.8, "DD-PBE0": 4.8, "HISS": 4.8, "HSE06, relaxed": 4.7}, "range_in_decades": 0.2, "H's_rate_over_D's": 1.0}, "400 °C": {"prefactor_THz": 18.0, "log10_of_the_rate_per_second": {"r²SCAN": 6.5, "HSE06": 6.7, "DD-PBE0": 6.7, "HISS": 6.7, "HSE06, relaxed": 6.6}, "range_in_decades": 0.2, "H's_rate_over_D's": 1.1}}}]}, {"charge": "−1", "start": {"hydrogen_is": "H on metal", "hydrogen": [{"nearest_O_Å": 2.485, "its_metals": "Zn at 1.62 Å (3 O), Ga at 1.83 Å (5 O)", "Bader_charge_e": -0.46}]}, "search": "22 relaxations at neighbouring places, 11 NEBs and 18 saddles", "ionising": "It can give electrons to the conduction band, as it becomes a hydroxyl. In r²SCAN the lowest such way found has its top 1.30 eV over the start. That is only an upper bound, and has no rate, since the band lies well over its true edge at this k-point.", "hops": [{"hop": "H moves among the metals", "saddles_on_the_way": 1, "H_moves_Å": [2.98], "film's_change": {"furthest_move": "O by 1.00 Å", "move_over_0.5_Å": "1 O", "bonds_broken": "1 In–O and 1 Zn–O", "bonds_made": "2 Zn–O"}, "saddle": {"its_unstable_mode_moves_most": "H", "hydrogen": [{"nearest_O_Å": 2.237, "its_metals": "Zn at 1.92 Å (4 O), In at 1.94 Å (5 O), In at 1.98 Å (5 O)", "Bader_charge_e": -0.46}], "atoms_within_3.5_Å_of_the_moving_H_xyz": "H 0.00 0.00 0.00; Zn 1.75 -0.31 -0.72; In -1.00 1.40 -0.88; In -1.04 -1.07 1.30; O 1.02 -1.83 0.79; O 0.78 0.79 -2.05; O -2.03 0.90 0.97; O 0.31 -0.58 2.97; O -1.92 0.16 -2.38; O -0.89 -2.46 -1.75; In -0.08 -0.97 -3.07; O -0.55 3.24 0.20; O 1.72 -1.94 -2.05; O 2.41 2.21 0.56; Ga 2.08 -1.27 2.37; Zn -2.61 -1.51 -1.63", "imaginary_wavenumber_cm⁻¹": 164}, "end": {"hydrogen_is": "H on metal", "hydrogen": [{"nearest_O_Å": 2.332, "its_metals": "In at 1.77 Å (5 O), Zn at 1.99 Å (5 O), In at 2.24 Å (5 O)", "Bader_charge_e": -0.42}]}, "end_over_the_start_eV": {"r²SCAN": 0.5, "HSE06": 0.44, "DD-PBE0": 0.45, "HISS": 0.49, "HSE06, relaxed": 0.43}, "barrier_eV": {"r²SCAN": 0.71, "HSE06": 0.67, "DD-PBE0": 0.67, "HISS": 0.61, "HSE06, relaxed": 0.68}, "barrier's_range_across_methods": {"eV": 0.09, "percent_of_their_mean": 14}, "zero-point_change_eV": 0.01, "rates": {"100 °C": {"prefactor_THz": 5.1, "log10_of_the_rate_per_second": {"r²SCAN": 3.2, "HSE06": 3.6, "DD-PBE0": 3.7, "HISS": 4.4, "HSE06, relaxed": 3.5}, "range_in_decades": 1.3, "H's_rate_over_D's": 1.3}, "250 °C": {"prefactor_THz": 5.5, "log10_of_the_rate_per_second": {"r²SCAN": 5.9, "HSE06": 6.3, "DD-PBE0": 6.3, "HISS": 6.8, "HSE06, relaxed": 6.2}, "range_in_decades": 0.9, "H's_rate_over_D's": 1.3}, "400 °C": {"prefactor_THz": 5.7, "log10_of_the_rate_per_second": {"r²SCAN": 7.5, "HSE06": 7.7, "DD-PBE0": 7.8, "HISS": 8.2, "HSE06, relaxed": 7.7}, "range_in_decades": 0.7, "H's_rate_over_D's": 1.2}}}, {"hop": "H moves among the metals", "saddles_on_the_way": 1, "H_moves_Å": [3.65], "film's_change": {"furthest_move": "O by 1.13 Å", "move_over_0.5_Å": "3 O", "bonds_broken": "2 In–O, 2 Ga–O and 1 Zn–O", "bonds_made": "1 Zn–O"}, "saddle": {"its_unstable_mode_moves_most": "H", "hydrogen": [{"nearest_O_Å": 2.279, "its_metals": "Zn at 1.79 Å (4 O), Ga at 1.82 Å (4 O), In at 2.15 Å (5 O)", "Bader_charge_e": -0.45}], "atoms_within_3.5_Å_of_the_moving_H_xyz": "H 0.00 0.00 0.00; Zn -0.59 1.59 -0.59; Ga 1.68 0.57 0.41; In -1.83 -1.11 -0.21; O -1.04 0.19 -2.02; O -1.85 0.51 1.24; O 1.03 0.35 2.14; O 2.14 -0.96 -0.57; O 1.29 2.15 -0.60; O -0.52 -2.38 1.77; Ga -0.67 0.85 2.85; Ga 0.25 -0.31 -3.21; O -1.05 -2.95 -1.00", "imaginary_wavenumber_cm⁻¹": 77}, "end": {"hydrogen_is": "H on metal", "hydrogen": [{"nearest_O_Å": 2.411, "its_metals": "In at 1.73 Å (5 O)", "Bader_charge_e": -0.35}]}, "end_over_the_start_eV": {"r²SCAN": 0.95, "HSE06": 0.82, "DD-PBE0": 0.8, "HISS": 0.64, "HSE06, relaxed": 0.82}, "barrier_eV": {"r²SCAN": 1.46, "HSE06": 1.52, "DD-PBE0": 1.55, "HISS": 1.71, "HSE06, relaxed": 1.48}, "barrier's_range_across_methods": {"eV": 0.25, "percent_of_their_mean": 16}, "zero-point_change_eV": -0.04, "rates": {"100 °C": {"prefactor_THz": 95.0, "log10_of_the_rate_per_second": {"r²SCAN": -5.7, "HSE06": -6.6, "DD-PBE0": -7.0, "HISS": -9.1, "HSE06, relaxed": -6.0}, "range_in_decades": 3.4, "H's_rate_over_D's": 1.1}, "250 °C": {"prefactor_THz": 81.0, "log10_of_the_rate_per_second": {"r²SCAN": -0.1, "HSE06": -0.8, "DD-PBE0": -1.1, "HISS": -2.5, "HSE06, relaxed": -0.4}, "range_in_decades": 2.4, "H's_rate_over_D's": 1.1}, "400 °C": {"prefactor_THz": 76.0, "log10_of_the_rate_per_second": {"r²SCAN": 3.0, "HSE06": 2.5, "DD-PBE0": 2.2, "HISS": 1.1, "HSE06, relaxed": 2.8}, "range_in_decades": 1.9, "H's_rate_over_D's": 1.0}}}]}], "note_on_the_runs": "A run of rough relaxations has up to four, with the time of all and the steps of the longest.", "run_times": ["rough r²SCAN relaxations of a search, in our DFT code, 10 runs (169 atoms): 110 to 452 s each on 8 vCPUs (AMD EPYC, Intel Xeon).", "rough r²SCAN bands, with their saddles and descents, in our DFT code, 41 runs (169 atoms): 194 to 3,086 s each on 8 vCPUs (AMD EPYC).", "r²SCAN saddle search and single point, in our DFT code, 6 runs (169 atoms): 204 to 319 s each on 8 vCPUs (AMD EPYC).", "single points in HSE06, DD-PBE0, HISS, with the search for lower states, in our DFT code, 10 runs (169 atoms): 40 to 57 s each on one H200.", "HSE06 saddle search and single point, in our DFT code, 5 runs (169 atoms): 27 to 65 s each on one H200.", "r²SCAN relaxation and single point, in our DFT code, 5 runs (169 atoms): 195 to 264 s each on 8 vCPUs (AMD EPYC).", "HSE06 relaxation and single point, in our DFT code, 5 runs (169 atoms): 22 to 33 s each on one H200.", "the whole cell's rough r²SCAN force constants, by finite differences, in our DFT code, 7 runs (169 atoms): 148 to 191 s each on one H200."]}